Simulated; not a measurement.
{"formula": "MgNbNi4", "space_group": "F-43m", "property": "optical response and colour of a metal", "method": {"name": "r²SCAN", "program": "dft", "known_error": "In our tests on 21 metals, its reflectance near 633 nm missed the measured one by 4 percentage points in the median, but by 19 to 28 in copper, TiN and AuAl₂, and in an earlier test by 38 in VN."}, "notes": ["The spectrum is that of independent particles, without local fields or spin–orbit coupling. The free electrons' damping isn't calculated, but taken as 0.1 eV. The transitions between bands are smeared by 0.1 eV, and their lifetimes, which would smooth peaks and dips, are left out.", "A reflectance is a flat surface's at normal incidence, and the colour is that of its mirror reflection in daylight. They and ε are means over polarisations. The film is free-standing and has that mean ε, and the sunlight is AM1.5G. The sphere is far smaller than the wavelength, and a value for a range is a mean over photon energy. The dip is the lowest clear local minimum from 390 to 750 nm, and its place is only rough.", "These are the figures of the magnetic order that is given, and can change much with that order. The plasma energy and colour can be far off if the moments are false.", "The lowest plasmon is taken as the first energy at which ε₁ rises through zero with an ε₂ under 2, or under 5 if that zero is sharp. The strongest peak of energy loss can lie far higher. Over 8 eV ε₁ often grazes zero, so the plasmon can be many eV wide, and another zero could have counted. Its energy hasn't been tested against measurement."], "caution": "The crystal's structure or ground state is in some doubt; see the notes after the results.", "structure": {"cell": {"a": 6.707}, "sites": [["Mg", "4a", 0, 0, 0], ["Nb", "4c", 0.25, 0.25, 0.25], ["Ni", "16e", 0.6252, 0.6252, 0.6252]], "relaxed_in": "r²SCAN", "starting_structure": "a calculated one from the Alexandria database"}, "values": {"unscreened_plasma_energy_of_free_electrons_eV": 3.18, "lowest_plasmon_eV": 13.13, "interband_onset_eV": null, "reflectance_percent": {"450 nm": 59, "550 nm": 62, "633 nm": 53, "650 nm": 54}, "permittivity_at_633_nm": {"ε1": 1.8, "ε2": 21}, "dip_in_reflectance": {"wavelength_nm": 630, "reflectance_percent": 53}, "interband_ε2": {"0.5 eV": 156, "0.75 eV": 73, "1 eV": 53, "1.25 eV": 38, "1.5 eV": 32, "2 eV": 22, "3 eV": 18, "5 eV": 7.4}, "colour_CIELAB": {"L*": 82, "a*": -5, "b*": 0, "C*": 5}, "sunlight_absorbed_by_an_opaque_piece_percent": 35, "daylight_through_a_10_nm_film_percent": 16, "absorption_of_a_small_sphere_in_water_um2_per_um3": {"400 to 700 nm": 12, "700 to 1350 nm": 4.1}, "mean_interband_ε2_from_800_to_2500_nm": 61}, "ground_state": {"method": "r²SCAN", "program": "dft", "energy_above_hull_meV_per_atom": 51, "magnetic_order": "ferromagnetic", "kind_of_order_is_decided_in_this_method": false}, "notes_on_the_results": {"notes": ["The mean ε₁ first rises through zero at 0.21 eV, but with an ε₂ of 213 that is too damped to count as a plasmon. The lowest zero that is sharp, or has little loss, is the plasmon at 13.13 eV.", "Up to 8 eV, the mean ε₂ of the transitions between bands has local peaks of 29 at 2.2 eV, 12 at 4.2 eV and 4.2 at 6.5 eV. It is already over 1 at 0.3 eV, the lowest energy that is looked at, so no onset is given. A clear window, in which it stays under 1 just above the plasmon, is looked for only where the plasmon lies under 5 eV.", "Between 0.5 and 5 eV, a small sphere of it in water absorbs with its most prominent peak at 3.84 eV, where its cross-section for each volume is 46 μm² per μm³ and ε is −4.2 + 8.9i. By 5 eV that cross-section has risen further, to 65. The sphere's plasmon needs ε₁ near −3.5 and a small ε₂.", "The remaining notes are on the crystal's structure and ground state.", "The magnetic order is undecided, since the lowest states are too close to rank with confidence. DFT often gives a metal weak moments that the real one lacks, so this one's may not be real."]}, "run_times": {"this_property": ["r²SCAN single point with independent-particle optics (6 atoms, 11×11×11 k-mesh, 100 bands, k·p interpolation between the k-points, spin-polarised): 1.9 min on 4 vCPUs (Intel Xeon)."]}}